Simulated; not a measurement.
{"formula": "Mg2MnPt9", "space_group": "P4/mmm", "property": "electric field gradients and quadrupole couplings", "method": {"name": "r²SCAN", "program": "dft", "known_error": "These runs use the DFT code's usual PAW data, as the ground state did."}, "notes": ["The gradients are for atoms at rest. Vzz is the tensor's principal value of largest size. A coupling is the size of eQVzz/h, for the isotope's tabulated quadrupole moment Q (Stone, IAEA, INDC(NDS)-0833, 2021). A site's number counts its element's sites in the structure's order.", "Spin–orbit coupling is left out, which can move the gradients at and beside Pt. In our tests it moved some heavy elements' by next to nothing, and Bi's in Bi₂Se₃ by over half.", "The gradients are those of the magnetic state, whose order, uneven filling of the orbitals or slight distortion can give a site a gradient or an asymmetry that the structure's symmetry forbids. Where it makes a site's atoms differ, the largest is given. An NQR line leaves out the hyperfine field of that order, which would split it.", "The remaining notes are on the crystal's structure and ground state.", "r²SCAN can give a metal moments that are too large, or that the real one lacks, and can choose the wrong order."], "caution": "Some of these results are doubtful; see the notes after them.", "values": {"sites": {"Mg": {"Vzz_1e21_V_per_m2": 0.02}, "Mn": {"Vzz_1e21_V_per_m2": -0.36, "asymmetry": 0.0, "isotope": "55Mn", "quadrupole_coupling_size_MHz": 2.88, "highest_NQR_line_MHz": 0.864}, "Pt1": {"Vzz_1e21_V_per_m2": -5.09, "asymmetry": 0.0, "Vzz_axis": "along c"}, "Pt2": {"Vzz_1e21_V_per_m2": -6.68, "asymmetry": 0.03, "Vzz_axis": "at right angles to c"}, "Pt3": {"Vzz_1e21_V_per_m2": -6.83, "asymmetry": 0.0, "Vzz_axis": "along c"}, "Pt4": {"Vzz_1e21_V_per_m2": -6.2, "asymmetry": 0.13, "Vzz_axis": "at right angles to c"}}}, "structure": {"cell": {"a": 3.921, "c": 11.768}, "sites": [["Mg", "2g", 0, 0, 0.3334], ["Mn", "1a", 0, 0, 0], ["Pt", "1c", 0.5, 0.5, 0], ["Pt", "2e", 0, 0.5, 0.5], ["Pt", "2h", 0.5, 0.5, 0.3326], ["Pt", "4i", 0, 0.5, 0.1649]], "relaxed_in": "r²SCAN", "starting_structure": "a calculated one from the Alexandria database"}, "ground_state": {"method": "r²SCAN", "program": "dft", "energy_above_hull_meV_per_atom": 0, "magnetic_order": "ferromagnetic", "kind_of_order_is_decided_in_this_method": false}, "notes_on_the_results": {"notes": ["By Löwdin's projections in the DFT code, Pt2's d orbitals hold 9.09 electrons, and dxy + dx²−y² − (dxz + dyz)/2 − dz² is +0.15, with z along the axis of Vzz; Pt3's d orbitals hold 9.09 electrons, and dxy + dx²−y² − (dxz + dyz)/2 − dz² is +0.15, with z along the axis of Vzz; Pt4's d orbitals hold 9.05 electrons, and dxy + dx²−y² − (dxz + dyz)/2 − dz² is +0.11, with z along the axis of Vzz. These counts move charge from anions to cations, so they compare only between sites with like neighbours, and to about 0.03 electron. A positive imbalance makes Vzz more positive, but uneven p orbitals, which aren't counted, often outweigh it.", "The gradient at Pt1, Pt2, Pt3 and Pt4 is what is left of large parts that cancel.", "At Mg and Mn, a coarser mesh of k-points may change the gradient by up to a quarter, or by 0.04 × 10²¹ V/m² where it is small.", "We haven't compared a gradient at Pt1, Pt2, Pt3 and Pt4 with measurement, so the known error doesn't cover it.", "At Mg the asymmetry comes out as 0.00, and 25Mg's coupling and highest NQR line as 0.086 and 0.026 MHz. Only Vzz is given as a value, and it shows only that the gradient is near zero, since in a metal so small a one may be mostly the k-mesh's noise.", "The remaining notes are on the crystal's structure and ground state.", "The magnetic order is undecided, since the lowest states are too close to rank with confidence."]}, "run_times": {"this_property": ["r²SCAN single point with electric field gradients, 3 runs (12 atoms, 1,014 k-points, spin-polarised): 35 s to 1.9 min each on 16 vCPUs (Intel Xeon), summing to 3.1 min.", "r²SCAN search for the lowest filling of the orbitals with electric field gradients (12 atoms, 1,014 k-points, spin-polarised): 2.4 min on 16 vCPUs (Intel Xeon).", "r²SCAN single point with electric field gradients on a coarser k-mesh as a check (12 atoms, 486 k-points, spin-polarised): 2.5 min on 4 vCPUs (Intel Xeon).", "r²SCAN single point (12 atoms, 648 k-points, spin-polarised): 35 s on 16 vCPUs (AMD EPYC).", "Together these used 1.8 vCPU-hours."]}}